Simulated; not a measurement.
{"formula": "LiCa2PuTe4", "space_group": "P2/m", "property": "Bader charges", "method": {"name": "r²SCAN+rVV10, with Bader's analysis of the density", "program": "our DFT code", "known_error": "In our tests on over 100 crystals, our DFT code's and VASP's mean charges of an element differed by 0.01 e in the median, and by about 0.3 e at most, in perchlorates, where our DFT code's match a calculation with all the electrons."}, "notes": ["Sites are numbered by element in the order of the structure's list, and are given only where an element's atoms differ by 0.05 e or more.", "A Bader charge is not an oxidation state: in a salt it's usually smaller, and in an alloy it also counts how the atoms share the space.", "Our own script averages the atoms' charges, and gives any maximum of the density on a bond between two like atoms of a non-metal or metalloid to those atoms.", "The values leave out spin–orbit coupling.", "The remaining notes are on the crystal's structure and ground state.", "A partly filled 5f shell has several states in r²SCAN, and a calculation can end in one that is up to 0.1 eV per atom above the lowest, with another gap and another ranking of the magnetic orders.", "With moments on an open 5f shell, the gap in r²SCAN+rVV10 was typically one to two thirds of HSE06's in our tests, both without spin–orbit coupling, which may narrow them.", "r²SCAN+rVV10 can choose the wrong magnetic order, or give one to a crystal that really has none."], "caution": "The crystal's structure or ground state is in some doubt; see the notes after the results.", "structure": {"cell": {"a": 7.639, "b": 4.486, "c": 7.662, "beta": 109.13}, "sites": [["Li", "1a", 0, 0, 0], ["Ca", "1f", 0, 0.5, 0.5], ["Ca", "1g", 0.5, 0, 0.5], ["Pu", "1e", 0.5, 0.5, 0], ["Te", "2m", 0.2471, 0, 0.7563], ["Te", "2n", 0.247, 0.5, 0.2442]], "relaxed_in": "r²SCAN+rVV10", "starting_structure": "a calculated one from the Alexandria database"}, "values": {"mean_charges_e": {"Li": 0.91, "Ca": 1.47, "Pu": 1.62, "Te": -1.37}, "charges_of_unlike_sites_e": {"Te1": -1.34, "Te2": -1.39}, "mean_basin_volumes_Å3": {"Li": 4.5, "Ca": 14.7, "Pu": 23.0, "Te": 47.8}}, "ground_state": {"method": "r²SCAN+rVV10", "program": "our DFT code", "energy_above_hull_meV_per_atom": 30, "magnetic_order": "antiferromagnetic"}, "notes_on_the_results": {"notes": ["The remaining notes are on the crystal's structure and ground state.", "The ground state's moments on plutonium are the spins alone, without the orbital moments that spin–orbit coupling brings. The real moments on plutonium, and their order, may be quite different, or they may vanish."]}, "run_times": {"this_property": ["Our DFT code, r²SCAN+rVV10 single point with Bader charges (16 atoms, 72 k-points, spin-polarised): 1.8 min on 16 vCPUs (Intel Xeon)."]}}